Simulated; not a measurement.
{"formula": "DyCoIn5", "space_group": "P4/mmm", "property": "Raman spectrum", "method": {"name": "harmonic modes at Γ, from force constants by perturbation theory in r²SCAN", "program": "Our DFT code, with our own scripts for the modes and their symmetries", "known_error": "In our tests on 8 metals, half of 23 measured Raman lines were met within 2.1%, but three were 13 to 15% off."}, "notes": ["The lines' areas aren't calculated.", "The k-points can move a metal's low modes far: in our tests a denser mesh raised one by half in one metal, and made a large imaginary one real in another.", "Our tests of these vibrations against measurement had no crystal with a partly filled 4f shell in the core.", "The remaining notes are on the crystal's structure and ground state.", "Dy is calculated as trivalent, with its 4f electrons held in the core, so their moment and levels are left out. Its PAW file is pslibrary's, regenerated with an added f projector that was set by agreement with VASP."], "caution": "Some of these results are doubtful; see the notes after them.", "structure": {"cell": {"a": 4.537, "c": 7.435}, "sites": [["Dy", "1a", 0, 0, 0], ["Co", "1b", 0, 0, 0.5], ["In", "1c", 0.5, 0.5, 0], ["In", "4i", 0, 0.5, 0.3072]], "relaxed_in": "r²SCAN", "starting_structure": "a calculated one from the Materials Project"}, "values": {"lines_allowed_by_symmetry": 4, "strongest_line_cm-1": null, "strongest_line_percent_of_area": null, "strongest_line_efficiency_1e-9_per_cm_per_sr": null, "total_efficiency_1e-9_per_cm_per_sr": null, "lines": [{"frequency_cm-1": 71, "symmetry": "Eg", "kinetic_energy_and_motion": "In 100%"}, {"frequency_cm-1": 133, "symmetry": "Eg", "kinetic_energy_and_motion": "In 100%"}, {"frequency_cm-1": 156, "symmetry": "B1g", "kinetic_energy_and_motion": "In 100%"}, {"frequency_cm-1": 170, "symmetry": "A1g", "kinetic_energy_and_motion": "In 100%"}], "optical_modes_by_where_symmetry_allows_them": {"Raman": "A1g + B1g + 2Eg", "infrared": "3A2u + 4Eu", "neither Raman nor infrared": "B2u"}}, "ground_state": {"method": "r²SCAN", "program": "our DFT code", "energy_above_hull_meV_per_atom": 0, "magnetic_order_without_4f_moments": "none"}, "notes_on_the_results": {"notes": ["In r²SCAN the crystal has no gap, so any laser would be in resonance.", "A separate calculation of its harmonic spectrum, by frozen waves, found no imaginary mode at its own wavevectors."]}, "run_times": {"this_property": ["Our DFT code, r²SCAN DFPT Γ-point phonons with their ground state (7 atoms, 576 k-points): 12 min on 16 vCPUs (Intel Xeon)."]}}